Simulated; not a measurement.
{"material": "amorphous SiSnO₄ on Ge", "family": "amorphous insulators on silicon, germanium and other cubic channels", "design": {"channel": "Ge", "host": "Si", "guest": "Sn", "share": 0.5, "nitrogen": 0}, "what": "one cell of amorphous SiSnO₄", "formula": "Sn19O76Si19", "method": "Quenched from the melt with the learned potential PET-MAD, which also gave the vibrations, and relaxed with its cell in r²SCAN (our DFT code). The gap with vibrations is from one snapshot, so its difference from the gap at rest is noisy. A gap is at Γ. It passes over one filled level for every 20 anions, and up to as many empty ones that are spread over fewer than ten atoms. The optical permittivity is from r²SCAN in VASP.", "check_against_measurements": {"summary": "This method failed its check, against internal photoemission from one group on 12 channels and photoemission from seven groups on silicon. Between channels, a change in the insulator's conduction edge over the channel's valence edge was 0.68 eV off (root mean square), where 0.5 was allowed and predicting no change gives 0.70. A change of insulator was 0.69 eV off for electrons, against 0.64, and 0.87 for holes, against 0.92. Without silica, both were about twice as far off as predicting no change. Against internal photoemission, the conduction edges of insulators other than silica lay 0.5 eV too low on silicon, on average, and 0.5 eV too high on germanium. Barriers for holes were 0.7 eV too high on average, and Al₂O₃'s and HfO₂'s on silicon 0.9 to 2.3 eV too high. Nine of the alloy channels weren't compared, SiGe among them. The channel's gap, which the barrier for electrons subtracts, is unchecked, as are the density, the permittivity and the bonds.", "properties": {}}, "caveats": ["By our own rule, a cell is partly crystallised if its cations' strongest Bragg peak is over half a perfect crystal's. Glassy ones have 0.15 to 0.4 of it, and some lie between.", "The hybrid's gaps of these glasses can miss those of real films by about 2 eV either way. Silica's is 9.9 eV against a measured 8.9 (Afanas'ev and Stesmans, 2000)."], "quench_ps": 13.8, "partly_crystallised": false, "density_g_cm3": 3.728, "optical_permittivity_zz": 2.643, "gap_ev": {"r2scan": 2.896, "hse06": 4.041, "dielectric_dependent_pbe0": 6.111, "dielectric_dependent_pbe0_with_vibrations": 5.601}, "cations": {"Si": {"anions_around": 4.0, "median_bond_angstrom": 1.622}, "Sn": {"anions_around": 5.158, "median_bond_angstrom": 2.009}}, "largest_force_left_ev_angstrom": 0.04, "structure_from_learned_potential": {"lattice_angstrom": [[12.137, 0.0, 0.0], [0.0, 12.137, 0.0], [0.0, 0.0, 12.137]], "sites_fractional": [["O", 0.8928, 0.654, 0.6278], ["Si", 0.2261, 0.7106, 0.2587], ["O", 0.5687, 0.2587, 0.1906], ["O", 0.6702, 0.4484, 0.1887], ["Si", 0.7677, 0.4439, 0.0955], ["O", 0.3509, 0.0384, 0.3147], ["O", 0.6769, 0.043, 0.5958], ["O", 0.5863, 0.3623, 0.3733], ["Sn", 0.3069, 0.7414, 0.0056], ["O", 0.3873, 0.3016, 0.7442], ["O", 0.3253, 0.7624, 0.1812], ["Si", 0.6634, 0.5449, 0.5669], ["O", 0.219, 0.3418, 0.6058], ["Sn", 0.3417, 0.0033, 0.6731], ["O", 0.9425, 0.0388, 0.3031], ["O", 0.4961, 0.8843, 0.3557], ["Si", 0.8454, 0.9034, 0.0669], ["Sn", 0.061, 0.6848, 0.6686], ["O", 0.47, 0.0813, 0.9213], ["Sn", 0.5532, 0.7467, 0.4269], ["O", 0.4624, 0.3008, 0.9632], ["O", 0.0807, 0.532, 0.6001], ["O", 0.4497, 0.4486, 0.2215], ["O", 0.7914, 0.5704, 0.0657], ["O", 0.0322, 0.7861, 0.5353], ["Sn", 0.0215, 0.346, 0.0786], ["O", 0.1659, 0.8591, 0.0095], ["O", 0.3032, 0.7656, 0.8413], ["Sn", 0.1836, 0.8553, 0.5075], ["O", 0.0605, 0.0366, 0.8451], ["O", 0.1284, 0.1503, 0.293], ["Sn", 0.9138, 0.4952, 0.5589], ["O", 0.7675, 0.9557, 0.1654], ["O", 0.9463, 0.3738, 0.6649], ["O", 0.1103, 0.9776, 0.4306], ["O", 0.924, 0.5781, 0.4189], ["O", 0.5613, 0.664, 0.2849], ["Si", 0.4219, 0.7646, 0.7731], ["Sn", 0.9575, 0.1085, 0.9391], ["O", 0.0428, 0.1878, 0.0544], ["O", 0.8672, 0.2367, 0.9017], ["Sn", 0.0871, 0.4193, 0.7272], ["Sn", 0.8838, 0.7284, 0.4697], ["O", 0.7235, 0.1685, 0.0474], ["Si", 0.2654, 0.2629, 0.7089], ["Si", 0.7393, 0.2516, 0.9433], ["O", 0.2167, 0.7611, 0.377], ["O", 0.1382, 0.9627, 0.2084], ["O", 0.9736, 0.6526, 0.9824], ["O", 0.2578, 0.14, 0.6648], ["O", 0.7248, 0.3779, 0.987], ["Si", 0.5383, 0.3514, 0.497], ["O", 0.1382, 0.4064, 0.1677], ["O", 0.1938, 0.9226, 0.666], ["Sn", 0.6667, 0.0974, 0.1806], ["Si", 0.5679, 0.1173, 0.5755], ["O", 0.8547, 0.7953, 0.3234], ["O", 0.8012, 0.7835, 0.0351], ["O", 0.8512, 0.9895, 0.9671], ["Si", 0.0965, 0.8586, 0.1255], ["Si", 0.3693, 0.0005, 0.9587], ["O", 0.3968, 0.8832, 0.0065], ["Si", 0.7016, 0.9106, 0.5943], ["Sn", 0.4987, 0.2159, 0.825], ["O", 0.1893, 0.6212, 0.9972], ["O", 0.4949, 0.0737, 0.4736], ["O", 0.4104, 0.6906, 0.4747], ["O", 0.0907, 0.5701, 0.8041], ["O", 0.707, 0.0743, 0.3359], ["O", 0.7376, 0.8615, 0.7133], ["O", 0.3107, 0.0855, 0.0534], ["O", 0.2309, 0.3923, 0.3931], ["Sn", 0.8126, 0.95, 0.3387], ["Si", 0.5707, 0.3812, 0.2442], ["O", 0.3146, 0.5192, 0.5555], ["O", 0.0491, 0.7846, 0.7953], ["O", 0.5967, 0.8437, 0.5514], ["O", 0.7902, 0.6563, 0.8653], ["O", 0.5956, 0.2472, 0.5592], ["Sn", 0.1506, 0.9031, 0.8287], ["O", 0.6586, 0.2274, 0.8393], ["Si", 0.2943, 0.3987, 0.5083], ["Si", 0.4229, 0.9805, 0.4082], ["O", 0.3298, 0.2527, 0.1879], ["Si", 0.8403, 0.665, 0.9865], ["O", 0.6809, 0.6476, 0.4786], ["Si", 0.078, 0.5786, 0.9421], ["O", 0.5514, 0.4714, 0.5518], ["O", 0.3363, 0.9412, 0.5082], ["O", 0.5175, 0.0581, 0.1392], ["O", 0.8057, 0.893, 0.5059], ["Sn", 0.6782, 0.7239, 0.7751], ["O", 0.2792, 0.5811, 0.2531], ["O", 0.2267, 0.7143, 0.5989], ["Sn", 0.4405, 0.6265, 0.1918], ["O", 0.9699, 0.8875, 0.1117], ["O", 0.4135, 0.6597, 0.6899], ["O", 0.0447, 0.4475, 0.9548], ["O", 0.8775, 0.382, 0.1416], ["Sn", 0.2551, 0.1023, 0.2069], ["O", 0.4248, 0.6288, 0.0341], ["O", 0.7584, 0.4542, 0.5508], ["Si", 0.3431, 0.6458, 0.5782], ["O", 0.534, 0.7468, 0.8443], ["O", 0.4067, 0.3281, 0.4935], ["Si", 0.0717, 0.0311, 0.3189], ["O", 0.4365, 0.8803, 0.7106], ["O", 0.6529, 0.5948, 0.6881], ["O", 0.2885, 0.9983, 0.8497], ["Sn", 0.4543, 0.1964, 0.0812], ["O", 0.1718, 0.3015, 0.7994], ["O", 0.1149, 0.7426, 0.1892], ["Sn", 0.278, 0.4069, 0.2415], ["O", 0.4887, 0.106, 0.687]]}, "structure_after_r2scan": {"lattice_angstrom": [[12.182, 0.246, 0.1], [0.246, 12.035, -0.082], [0.1, -0.082, 12.173]], "sites_fractional": [["O", 0.8962, 0.6615, 0.626], ["Si", 0.2215, 0.7135, 0.2589], ["O", 0.5668, 0.2593, 0.1856], ["O", 0.6638, 0.4507, 0.1879], ["Si", 0.7621, 0.4467, 0.0943], ["O", 0.3488, 0.0457, 0.3195], ["O", 0.6765, 0.0383, 0.5945], ["O", 0.5879, 0.357, 0.3706], ["Sn", 0.3071, 0.7383, 0.0044], ["O", 0.3875, 0.3019, 0.7458], ["O", 0.3212, 0.7622, 0.1816], ["Si", 0.6666, 0.5379, 0.5589], ["O", 0.2219, 0.3434, 0.6068], ["Sn", 0.3444, 0.0006, 0.6754], ["O", 0.9392, 0.0475, 0.312], ["O", 0.4933, 0.8827, 0.3521], ["Si", 0.8462, 0.9056, 0.0633], ["Sn", 0.0634, 0.687, 0.6704], ["O", 0.4676, 0.0766, 0.9219], ["Sn", 0.5481, 0.7438, 0.4245], ["O", 0.4504, 0.2978, 0.9666], ["O", 0.0837, 0.5338, 0.5983], ["O", 0.4454, 0.4473, 0.2247], ["O", 0.7868, 0.5728, 0.0643], ["O", 0.0361, 0.7951, 0.5421], ["Sn", 0.0202, 0.3489, 0.0834], ["O", 0.1682, 0.8603, 0.0109], ["O", 0.308, 0.7611, 0.8406], ["Sn", 0.1855, 0.8602, 0.5109], ["O", 0.0608, 0.0397, 0.8489], ["O", 0.1224, 0.1559, 0.2953], ["Sn", 0.9164, 0.5016, 0.556], ["O", 0.7703, 0.9596, 0.165], ["O", 0.946, 0.3819, 0.6653], ["O", 0.1108, 0.9839, 0.4333], ["O", 0.9346, 0.5837, 0.417], ["O", 0.5566, 0.6604, 0.2812], ["Si", 0.4271, 0.7589, 0.7726], ["Sn", 0.9513, 0.1095, 0.9426], ["O", 0.0352, 0.1881, 0.057], ["O", 0.8616, 0.2361, 0.8938], ["Sn", 0.0865, 0.4208, 0.7235], ["Sn", 0.9004, 0.7379, 0.4668], ["O", 0.7321, 0.1717, 0.0503], ["Si", 0.268, 0.2646, 0.7098], ["Si", 0.7361, 0.2532, 0.9436], ["O", 0.2109, 0.7639, 0.378], ["O", 0.1354, 0.9659, 0.2106], ["O", 0.9735, 0.6516, 0.9862], ["O", 0.2631, 0.1412, 0.6637], ["O", 0.7186, 0.3814, 0.9868], ["Si", 0.5397, 0.347, 0.4945], ["O", 0.1307, 0.4039, 0.1789], ["O", 0.1966, 0.9259, 0.6692], ["Sn", 0.6666, 0.1026, 0.1801], ["Si", 0.5661, 0.1137, 0.5763], ["O", 0.8811, 0.8041, 0.3193], ["O", 0.8017, 0.7858, 0.0358], ["O", 0.8491, 0.9884, 0.9615], ["Si", 0.096, 0.8632, 0.1259], ["Si", 0.369, 0.9968, 0.9596], ["O", 0.3978, 0.8775, 0.005], ["Si", 0.6978, 0.9039, 0.5913], ["Sn", 0.495, 0.212, 0.8289], ["O", 0.1905, 0.6212, 0.995], ["O", 0.4925, 0.0717, 0.4764], ["O", 0.4056, 0.6904, 0.4708], ["O", 0.09, 0.5688, 0.8059], ["O", 0.7016, 0.0766, 0.3357], ["O", 0.7333, 0.8528, 0.7082], ["O", 0.3101, 0.0824, 0.0582], ["O", 0.2302, 0.3944, 0.3966], ["Sn", 0.8141, 0.9538, 0.3365], ["Si", 0.5682, 0.3813, 0.2436], ["O", 0.3181, 0.5181, 0.5573], ["O", 0.0542, 0.7868, 0.7984], ["O", 0.593, 0.8441, 0.5459], ["O", 0.7972, 0.655, 0.8639], ["O", 0.5955, 0.2422, 0.5583], ["Sn", 0.1532, 0.9042, 0.8308], ["O", 0.6524, 0.225, 0.8457], ["Si", 0.2958, 0.3985, 0.5089], ["Si", 0.4213, 0.9821, 0.4092], ["O", 0.3254, 0.253, 0.1913], ["Si", 0.8405, 0.6644, 0.9868], ["O", 0.6707, 0.6413, 0.4741], ["Si", 0.0805, 0.5771, 0.9439], ["O", 0.5563, 0.4655, 0.5522], ["O", 0.3371, 0.9408, 0.5097], ["O", 0.5221, 0.0564, 0.1382], ["O", 0.8021, 0.8866, 0.5012], ["Sn", 0.6839, 0.7139, 0.7704], ["O", 0.2738, 0.5817, 0.2521], ["O", 0.2275, 0.7156, 0.6016], ["Sn", 0.4376, 0.6241, 0.1912], ["O", 0.9707, 0.8954, 0.1069], ["O", 0.4202, 0.6575, 0.6838], ["O", 0.0511, 0.446, 0.96], ["O", 0.8718, 0.383, 0.1404], ["Sn", 0.2514, 0.1038, 0.2108], ["O", 0.4244, 0.6216, 0.0343], ["O", 0.768, 0.4513, 0.5318], ["Si", 0.3447, 0.6453, 0.5773], ["O", 0.5387, 0.7353, 0.8414], ["O", 0.4091, 0.3258, 0.4909], ["Si", 0.0684, 0.0371, 0.3233], ["O", 0.441, 0.877, 0.7148], ["O", 0.6688, 0.5821, 0.6838], ["O", 0.2886, 0.9977, 0.8521], ["Sn", 0.4494, 0.1931, 0.0833], ["O", 0.1717, 0.3043, 0.799], ["O", 0.1118, 0.7465, 0.1896], ["Sn", 0.2727, 0.4097, 0.2443], ["O", 0.4895, 0.1026, 0.6896]]}, "run_times": ["r²SCAN and HSE06 on the channel's crystal in our DFT code (8 atoms): 44 s on 16 vCPUs (Intel Xeon).", "melt, quench and vibrations of the glass with PET-MAD, 6 runs (114 atoms): 2,376 to 2,597 s each on 4 vCPUs (AMD EPYC).", "r²SCAN relaxation of the glass in our DFT code, 6 runs (114 atoms): 171 to 1,532 s each on 16 vCPUs (AMD EPYC, Intel Xeon).", "levels of the glass in our DFT code, once with HSE06 and twice with dielectric-dependent PBE0, 6 runs (114 atoms): 334 to 746 s each on 16 vCPUs (AMD EPYC, Intel Xeon).", "melt and quench of the insulator on the channel with PET-MAD, 10 runs (242 atoms): 698 to 1,727 s each on 16 vCPUs (AMD EPYC, Intel Xeon).", "r²SCAN relaxation of the stack in our DFT code, 10 runs (242 atoms): 333 to 1,221 s each on 16 vCPUs (AMD EPYC, Intel Xeon)."]}